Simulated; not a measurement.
{"formula": "CrPt6Ga", "space_group": "P4/mmm", "property": "magnetic ground state among collinear orders", "method": {"name": "r²SCAN", "program": "dft", "known_error": "On metals of V to Ni other than oxides and halides in our tests, it told rightly whether a magnet has a net moment or is an antiferromagnet in 82 of 96, made strong magnets' net moments 14% too large on average, and gave moments to 13 of 22 that have no magnetic order. Its competing phases and elements may have used any of our builds. Put on one zero, their energies agreed within 0.13 meV per atom in nine of ten, but about one magnetic run in fifty ended in another state."}, "notes": ["The moments are spins alone, and a site's is that within a sphere whose radius is about 0.4 of its atom's shortest bond.", "A label such as Pt2 counts that element's sites, in the structure's order.", "The values with spin–orbit coupling rest on a further run, with no atom moved and the spins started along c. All the others leave it out.", "The polarisation is averaged over about 0.1 eV.", "Moments that are too large can reverse the polarisation's sign, as they do in iron.", "r²SCAN puts the magnetic metals Cr, Fe and Co too low in energy beside many of their compounds, so one that has been made can seem unstable, most of all where that element is among its competing phases.", "In our tests r²SCAN made most magnetic metals' net moments too large, a few by over half. A weak moment can be several times too large, and even a large one may not be real."], "caution": "Some of these results are doubtful; see the notes after them.", "structure": {"cell": {"a": 3.909, "c": 7.792}, "sites": [["Cr", "1a", 0, 0, 0], ["Pt", "1c", 0.5, 0.5, 0], ["Pt", "1d", 0.5, 0.5, 0.5], ["Pt", "4i", 0, 0.5, 0.2492], ["Ga", "1b", 0, 0, 0.5]], "relaxed_in": "r²SCAN", "starting_structure": "a calculated one from the Alexandria database"}, "values": {"magnetic_order": "ferromagnetic", "kind_of_order_is_decided_in_this_method": true, "net_moment_μB_per_formula_unit": 3.02, "magnetisation_T": 0.3, "site_moments_μB": {"Cr": 3.13, "Pt2": -0.03, "Pt3": -0.03}, "spin_polarisation_at_fermi_level_percent": 44, "with_spin_orbit": {"sizes_of_spin_moments_μB": {"Cr": 3.12}, "net_spin_moment_μB_per_formula_unit": 2.92}, "without_it_on_the_same_k_points": {"sizes_of_spin_moments_μB": {"Cr": 3.16}, "net_spin_moment_μB_per_formula_unit": 3.07}, "list_of_orders": [{"order": "parallel spins", "energy_meV_per_magnetic_atom": 0}, {"order": "spins opposed in none of the Cr–Cr pairs at 3.91 Å and half at 7.80 Å", "energy_meV_per_magnetic_atom": 16.3}, {"order": "spins opposed in none of the Cr–Cr pairs at 3.91 Å and all at 7.80 Å", "energy_meV_per_magnetic_atom": 28}, {"order": "spins opposed in all of the Cr–Cr pairs at 3.91 Å and none at 7.80 Å", "energy_meV_per_magnetic_atom": 47}]}, "ground_state": {"method": "r²SCAN", "program": "dft", "energy_above_hull_meV_per_atom": 20}, "notes_on_the_results": {"notes": ["By their coarse meshes of k-points, the list's energies can be several meV off.", "This is the lowest state found from seven collinear starts. The list's distances and energies, per Cr, are from rougher runs with fewer k-points, on the structure relaxed from parallel spins. With the two compared states relaxed and with the full k-points, the best other state of short period (spins opposed in none of the pairs at 3.91 Å and all at 7.80 Å) lies 25 meV per Cr higher. An order that turns over less often, as with two layers up and two down, or unevenly, as with one spin in four, lies closer to parallel spins, at +16.4 meV per Cr with the full k-points, but isn't counted as the best other state. The list leaves out further states, from +74 up."]}}